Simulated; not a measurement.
{"material": "Au on GaN(0001)", "family": "contacts to nitride semiconductors", "design": {"semiconductor": "GaN", "face": "(0001)", "contact": "Au"}, "name": "Au on GaN(0001)", "semiconductor": "GaN", "semiconductor_face": "(0001)", "contact": "Au", "contact_structure": "fcc", "contact_space_group": "Fm-3m", "spin": "none, so any magnetic order is left out", "terminating_element": null, "segregated_element": null, "method": "Periodic cells of alternating semiconductor and contact, each with two interfaces and its own orientation of the contact, which takes the strain. The learned potential PET-MAD chose each cell's endings and arrangement. Our DFT code then relaxed all but the semiconductor's middle in r²SCAN (PAW, 480 eV). A barrier joins r²SCAN's Fermi level to the bulk's HSE06 band edges through the electrostatic potential in that middle, with spin–orbit coupling in the valence edge. It is the named face's, and the interface energy is the mean of that face's and the opposite one's. The interface energy is against the bulk semiconductor and the strained contact, whose strain energy is the learned potential's, at the chemical potentials given, and against the pure element for any added atoms. A relaxation has settled once its forces are under 0.12 eV/Å and the next step promises under 0.03 eV, or once they are under 0.35 eV/Å and two steps have gained under 0.03 eV.", "check_against_measurements": {"summary": "This method failed its comparison with measurements on such contacts. Against published electron barriers of 13 contacts on GaN and AlN, it was 1.16 eV off (root mean square), though studies of n-type and p-type layers differ by more than that among themselves. Within one study, the difference between two contacts was 1.00 eV off, which is worse than the 0.42 eV of predicting none. AlGaN₂, BN, most compounds and interface energies are unchecked. That comparison came before the search was made to favour stoichiometric faces, and a rerun of most of its cases was still worse than predicting none. The calculated gaps of GaN and AlN are 3.15 and 5.61 eV, against a measured 3.43 (Liu et al., MRS Proceedings) and 6.02 (Physical Review B 82, 075208, 2010). So these values are this method's, and aren't known to be a real contact's.", "properties": {}}, "notes": ["on this polar face the barrier is rough, as the potential's slope in the semiconductor's middle is followed in a straight line to the face", "every interface is clean and at 0 K; the search lets the outer 3 to 4 Å of each crystal mix, which for a reactive metal can take up most or all of the contact, as that may be only 11 Å thick", "the search is short and can miss the lowest arrangement, and the barriers have no image lowering or band bending", "the k-mesh is shifted to leave out the zone's centre, so states at a band's very edge aren't sampled; a negative barrier means that the Fermi level lies in the band, and its size is rough", "VASP supplied the band edges' small steps from the k-mesh to the true extrema, and the spin–orbit shift", "the search could add or remove outer atoms, so the element that meets the contact needn't be the one that usually ends this face"], "electron_barrier_eV": 1.05, "hole_barrier_eV": 2.1, "hse06_band_gap_eV": 3.15, "interface_energy_J_per_m2": 1.05, "values_are": "means over the cells", "cells_without_a_result": 0, "barrier_standard_error_eV": 0.14, "barrier_standard_error_is": "from the 0.27 eV by which such a contact's cells usually scatter", "chemical_potentials_against_the_elements_eV": {"Ga": -0.65, "N": -0.65, "Au": 0.0}, "cells": [{"contact_face": "(111)", "contact_strains_percent": [-3.6, -3.6], "area_angstrom2": 61.6, "formula": "Au50Ga70N63", "electron_barrier_eV": 1.27, "hole_barrier_eV": 1.88, "interface_energy_J_per_m2": 0.94, "rough_electron_barrier_at_the_opposite_face_eV": 0.83, "k_mesh": [4, 4, 1], "largest_force_eV_per_angstrom": 0.071, "relaxation_settled": true, "thickest_mixed_layer_angstrom": 0.0, "contact_atoms": 50, "contact_atoms_over_3.6_angstrom_from_the_semiconductors": 36, "structure_from_the_learned_potential": {"lattice_angstrom": [[-1.594, 8.284, 0.0], [-6.377, -5.523, 0.0], [-1.744, -1.733, 40.052]], "species": ["Au", "Au", "Au", "Au", "Au", "Au", "Au", "Au", "Au", "Au", "Au", "Au", "Au", "Au", "Ga", "Ga", "Ga", "Ga", "Ga", "Ga", "Ga", "N", "N", "N", "N", "N", "N", "N", "Ga", "Ga", "Ga", "Ga", "Ga", "Ga", "Ga", "N", "N", "N", "N", "N", "N", "N", "Ga", "Ga", "Ga", "Ga", "Ga", "Ga", "Ga", "N", "N", "N", "N", "N", "N", "N", "Ga", "Ga", "Ga", "Ga", "Ga", "Ga", "Ga", "N", "N", "N", "N", "N", "N", "N", "Ga", "Ga", "Ga", "Ga", "Ga", "Ga", "Ga", "N", "N", "N", "N", "N", "N", "N", "Ga", "Ga", "Ga", "Ga", "Ga", "Ga", "Ga", "N", "N", "N", "N", "N", "N", "N", "Ga", "Ga", "Ga", "Ga", "Ga", "Ga", "Ga", "N", "N", "N", "N", "N", "N", "N", "Ga", "Ga", "Ga", "Ga", "Ga", "Ga", "Ga", "N", "N", "N", "N", "N", "N", "N", "Ga", "Ga", "Ga", "Ga", "Ga", "Ga", "Ga", "N", "N", "N", "N", "N", "N", "N", "Ga", "Ga", "Ga", "Ga", "Ga", "Ga", "Ga", "Au", "Au", "Au", "Au", "Au", "Au", "Au", "Au", "Au", "Au", "Au", "Au", "Au", "Au", "Au", "Au", "Au", "Au", "Au", "Au", "Au", "Au", "Au", "Au", "Au", "Au", "Au", "Au", "Au", "Au", "Au", "Au", "Au", "Au", "Au", "Au"], "cartesian_positions_angstrom": [[-2.085, -1.833, -16.695], [-5.373, 1.909, -16.692], [-0.571, 2.717, -16.68], [-2.736, 0.946, -16.633], [-7.435, -0.047, -16.623], [-6.382, -5.507, -16.514], [-3.221, 3.696, -16.583], [-4.797, -0.907, -16.507], [-4.251, -3.653, -16.415], [-4.707, 1.01, -14.22], [-3.285, -1.962, -14.225], [-1.917, 6.606, -14.212], [-1.358, 1.099, -14.204], [-6.31, -1.826, -14.187], [-6.51, 0.135, -12.664], [-3.048, 0.017, -12.667], [-1.847, 2.982, -12.643], [-3.274, 5.161, -12.63], [-4.782, 2.935, -12.628], [-4.772, -3.113, -12.608], [-7.614, 2.901, -12.603], [-3.164, -0.002, -10.746], [-6.384, 0.018, -10.73], [-1.595, 2.77, -10.701], [-3.201, 5.512, -10.694], [-4.781, -2.769, -10.688], [-7.953, 2.765, -10.681], [-4.774, 2.752, -10.656], [-4.779, -0.92, -10.102], [-1.574, -0.933, -10.075], [-1.596, 4.609, -10.042], [-3.179, 1.841, -10.045], [-6.388, -3.673, -10.041], [-6.364, 1.845, -10.02], [-4.783, 4.598, -10.006], [-4.779, -0.915, -8.147], [-1.592, -0.921, -8.127], [-1.588, 4.606, -8.106], [-3.182, 1.835, -8.108], [-6.378, -3.678, -8.104], [-6.374, 1.838, -8.09], [-4.781, 4.603, -8.08], [-3.186, -0.005, -7.465], [-4.785, -2.752, -7.459], [-0.002, 0.002, -7.456], [-1.593, 2.763, -7.452], [-6.368, -0.003, -7.455], [-3.182, 5.529, -7.452], [-4.776, 2.758, -7.447], [-4.782, -2.758, -5.515], [-6.373, -0.003, -5.513], [-3.188, -0.003, -5.52], [-4.781, 2.76, -5.507], [0.0, 0.001, -5.513], [-1.595, 2.762, -5.511], [-3.184, 5.525, -5.511], [-6.376, -3.68, -4.865], [-1.592, 4.603, -4.864], [-4.78, -0.92, -4.863], [-6.376, 1.84, -4.865], [-1.592, -0.919, -4.864], [-3.187, 1.839, -4.864], [-4.781, 4.604, -4.866], [-6.377, -3.682, -2.917], [-1.594, 4.602, -2.917], [-4.783, -0.92, -2.917], [-6.377, 1.841, -2.917], [-1.594, -0.92, -2.917], [-3.188, 1.841, -2.917], [-4.783, 4.602, -2.917], [-4.783, -2.761, -2.277], [-6.377, 0.0, -2.277], [-3.188, 0.0, -2.277], [-4.783, 2.761, -2.277], [0.0, 0.0, -2.277], [-1.594, 2.761, -2.277], [-3.188, 5.522, -2.277], [-4.783, -2.761, -0.32], [-6.377, 0.0, -0.32], [-3.188, 0.0, -0.32], [-4.783, 2.761, -0.32], [0.0, 0.0, -0.32], [-1.594, 2.761, -0.32], [-3.188, 5.522, -0.32], [-6.377, -3.682, 0.32], [-1.594, 4.602, 0.32], [-4.783, -0.92, 0.32], [-6.377, 1.841, 0.32], [-1.594, -0.92, 0.32], [-3.188, 1.841, 0.32], [-4.783, 4.602, 0.32], [-6.377, -3.682, 2.277], [-1.594, 4.602, 2.277], [-4.783, -0.92, 2.277], [-6.377, 1.841, 2.277], [-1.594, -0.92, 2.277], [-3.188, 1.841, 2.277], [-4.783, 4.602, 2.277], [-4.783, -2.761, 2.917], [-6.377, 0.0, 2.917], [-3.188, 0.0, 2.917], [-4.783, 2.761, 2.917], [0.0, 0.0, 2.917], [-1.594, 2.761, 2.917], [-3.188, 5.522, 2.917], [-4.783, -2.763, 4.876], [-6.378, -0.001, 4.876], [-3.191, -0.001, 4.876], [-4.784, 2.761, 4.876], [-0.002, -0.0, 4.876], [-1.596, 2.76, 4.877], [-3.189, 5.522, 4.876], [-6.377, -3.682, 5.503], [-1.595, 4.602, 5.503], [-4.784, -0.922, 5.503], [-6.378, 1.84, 5.501], [-1.596, -0.92, 5.502], [-3.19, 1.84, 5.503], [-4.783, 4.602, 5.503], [-6.38, 1.839, 7.464], [-1.598, -0.921, 7.466], [-4.784, -0.922, 7.468], [-6.375, -3.684, 7.468], [-4.787, 4.602, 7.469], [-3.193, 1.836, 7.469], [-1.597, 4.603, 7.469], [-1.595, 2.759, 8.073], [-4.789, 2.761, 8.082], [-3.193, 5.524, 8.084], [-6.376, 0.001, 8.084], [-0.003, -0.004, 8.084], [-3.191, -0.005, 8.092], [-4.785, -2.759, 8.091], [-1.595, 2.757, 10.039], [-4.794, 2.762, 10.048], [-1.599, 8.277, 10.048], [-6.377, 0.0, 10.051], [-3.192, 5.522, 10.054], [-3.195, -0.005, 10.066], [-4.787, -2.762, 10.066], [-3.196, 1.848, 10.675], [-1.594, 4.598, 10.676], [-6.386, -3.692, 10.696], [-4.786, 4.598, 10.706], [-1.594, -0.924, 10.722], [-6.385, 1.84, 10.722], [-4.791, -0.918, 10.738], [-1.832, 6.876, 13.083], [-5.517, 0.442, 13.087], [-6.08, 3.176, 13.096], [-0.724, 1.383, 13.158], [-2.844, -0.523, 13.147], [-5.03, -2.286, 13.149], [-4.002, 4.988, 13.174], [-1.322, 4.153, 13.184], [-3.382, 2.233, 13.19], [-6.586, 1.651, 15.711], [-5.512, -3.867, 15.745], [-1.265, -0.178, 15.746], [-3.927, 0.728, 15.744], [-2.34, 5.342, 15.751], [-6.056, -1.105, 15.751], [-4.456, 3.487, 15.753], [-1.797, 2.578, 15.765], [-3.394, -2.026, 15.765], [-2.845, 3.804, 18.318], [-4.972, 1.962, 18.296], [-2.312, 1.041, 18.313], [-7.1, 0.123, 18.303], [-4.439, -0.801, 18.303], [-3.374, 6.566, 18.32], [-6.564, -2.641, 18.323], [-5.504, 4.723, 18.305], [-7.63, 2.881, 18.318], [-3.365, 2.268, 20.857], [-5.493, 0.431, 20.822], [-2.832, -0.492, 20.869], [-1.24, 4.105, 20.87], [-4.965, -2.331, 20.88], [-3.897, 5.033, 20.859], [-0.701, 1.352, 20.9], [-6.027, 3.189, 20.855], [-1.776, 6.881, 20.913]]}, "structure_relaxed_in_r2scan": {"lattice_angstrom": [[-1.594, 8.284, 0.0], [-6.377, -5.523, 0.0], [-1.679, -1.586, 40.008]], "species": ["Au", "Au", "Au", "Au", "Au", "Au", "Au", "Au", "Au", "Au", "Au", "Au", "Au", "Au", "Ga", "Ga", "Ga", "Ga", "Ga", "Ga", "Ga", "N", "N", "N", "N", "N", "N", "N", "Ga", "Ga", "Ga", "Ga", "Ga", "Ga", "Ga", "N", "N", "N", "N", "N", "N", "N", "Ga", "Ga", "Ga", "Ga", "Ga", "Ga", "Ga", "N", "N", "N", "N", "N", "N", "N", "Ga", "Ga", "Ga", "Ga", "Ga", "Ga", "Ga", "N", "N", "N", "N", "N", "N", "N", "Ga", "Ga", "Ga", "Ga", "Ga", "Ga", "Ga", "N", "N", "N", "N", "N", "N", "N", "Ga", "Ga", "Ga", "Ga", "Ga", "Ga", "Ga", "N", "N", "N", "N", "N", "N", "N", "Ga", "Ga", "Ga", "Ga", "Ga", "Ga", "Ga", "N", "N", "N", "N", "N", "N", "N", "Ga", "Ga", "Ga", "Ga", "Ga", "Ga", "Ga", "N", "N", "N", "N", "N", "N", "N", "Ga", "Ga", "Ga", "Ga", "Ga", "Ga", "Ga", "N", "N", "N", "N", "N", "N", "N", "Ga", "Ga", "Ga", "Ga", "Ga", "Ga", "Ga", "Au", "Au", "Au", "Au", "Au", "Au", "Au", "Au", "Au", "Au", "Au", "Au", "Au", "Au", "Au", "Au", "Au", "Au", "Au", "Au", "Au", "Au", "Au", "Au", "Au", "Au", "Au", "Au", "Au", "Au", "Au", "Au", "Au", "Au", "Au", "Au"], "cartesian_positions_angstrom": [[-2.108, -1.806, -16.717], [-5.381, 1.954, -16.757], [-0.586, 2.744, -16.643], [-2.751, 0.983, -16.647], [-7.462, -0.016, -16.634], [-6.388, -5.488, -16.474], [-3.235, 3.718, -16.38], [-4.82, -0.86, -16.428], [-4.271, -3.609, -16.396], [-4.634, 1.129, -14.262], [-3.251, -1.97, -14.213], [-1.929, 6.584, -14.205], [-1.394, 1.143, -14.185], [-6.253, -1.82, -14.134], [-6.447, 0.218, -12.695], [-3.064, 0.017, -12.673], [-1.798, 3.036, -12.621], [-3.263, 5.126, -12.635], [-4.806, 2.974, -12.621], [-4.729, -3.151, -12.602], [-7.632, 2.88, -12.62], [-3.171, -0.011, -10.74], [-6.38, 0.016, -10.734], [-1.594, 2.764, -10.677], [-3.201, 5.497, -10.678], [-4.779, -2.79, -10.673], [-7.96, 2.75, -10.675], [-4.78, 2.744, -10.635], [-4.786, -0.933, -10.118], [-1.58, -0.947, -10.09], [-1.589, 4.608, -10.047], [-3.184, 1.831, -10.053], [-6.389, -3.69, -10.046], [-6.368, 1.834, -10.022], [-4.778, 4.586, -9.999], [-4.783, -0.923, -8.14], [-1.595, -0.926, -8.119], [-1.588, 4.602, -8.096], [-3.185, 1.83, -8.099], [-6.379, -3.685, -8.093], [-6.379, 1.833, -8.078], [-4.782, 4.597, -8.062], [-3.189, -0.013, -7.474], [-4.787, -2.757, -7.464], [-0.007, -0.005, -7.462], [-1.595, 2.757, -7.461], [-6.368, -0.009, -7.46], [-3.182, 5.525, -7.457], [-4.779, 2.75, -7.451], [-4.784, -2.76, -5.51], [-6.373, -0.005, -5.508], [-3.189, -0.006, -5.516], [-4.781, 2.757, -5.501], [-0.002, -0.002, -5.508], [-1.596, 2.759, -5.508], [-3.185, 5.522, -5.506], [-6.377, -3.683, -4.871], [-1.593, 4.599, -4.869], [-4.781, -0.923, -4.868], [-6.378, 1.837, -4.87], [-1.595, -0.922, -4.869], [-3.188, 1.835, -4.87], [-4.782, 4.601, -4.872], [-6.377, -3.682, -2.917], [-1.594, 4.602, -2.917], [-4.783, -0.92, -2.917], [-6.377, 1.841, -2.917], [-1.594, -0.92, -2.917], [-3.188, 1.841, -2.917], [-4.783, 4.602, -2.917], [-4.783, -2.761, -2.277], [-6.377, 0.0, -2.277], [-3.188, 0.0, -2.277], [-4.783, 2.761, -2.277], [0.0, 0.0, -2.277], [-1.594, 2.761, -2.277], [-3.188, 5.522, -2.277], [-4.783, -2.761, -0.32], [-6.377, 0.0, -0.32], [-3.188, 0.0, -0.32], [-4.783, 2.761, -0.32], [0.0, 0.0, -0.32], [-1.594, 2.761, -0.32], [-3.188, 5.522, -0.32], [-6.377, -3.682, 0.32], [-1.594, 4.602, 0.32], [-4.783, -0.92, 0.32], [-6.377, 1.841, 0.32], [-1.594, -0.92, 0.32], [-3.188, 1.841, 0.32], [-4.783, 4.602, 0.32], [-6.377, -3.682, 2.277], [-1.594, 4.602, 2.277], [-4.783, -0.92, 2.277], [-6.377, 1.841, 2.277], [-1.594, -0.92, 2.277], [-3.188, 1.841, 2.277], [-4.783, 4.602, 2.277], [-4.783, -2.761, 2.917], [-6.377, 0.0, 2.917], [-3.188, 0.0, 2.917], [-4.783, 2.761, 2.917], [0.0, 0.0, 2.917], [-1.594, 2.761, 2.917], [-3.188, 5.522, 2.917], [-4.784, -2.764, 4.867], [-6.377, -0.004, 4.866], [-3.19, -0.003, 4.866], [-4.783, 2.759, 4.867], [-0.002, -0.002, 4.866], [-1.596, 2.758, 4.868], [-3.19, 5.52, 4.867], [-6.377, -3.684, 5.51], [-1.596, 4.6, 5.509], [-4.783, -0.924, 5.51], [-6.378, 1.838, 5.506], [-1.596, -0.923, 5.508], [-3.191, 1.837, 5.51], [-4.784, 4.6, 5.51], [-6.381, 1.835, 7.452], [-1.599, -0.925, 7.455], [-4.784, -0.926, 7.46], [-6.378, -3.686, 7.46], [-4.787, 4.599, 7.461], [-3.194, 1.833, 7.461], [-1.596, 4.599, 7.458], [-1.598, 2.757, 8.094], [-4.792, 2.756, 8.099], [-3.192, 5.52, 8.102], [-6.376, -0.003, 8.101], [-0.004, -0.01, 8.099], [-3.19, -0.01, 8.109], [-4.786, -2.763, 8.108], [-1.602, 2.756, 10.047], [-4.797, 2.752, 10.048], [-1.601, 8.273, 10.043], [-6.381, -0.004, 10.05], [-3.194, 5.518, 10.053], [-3.192, -0.011, 10.064], [-4.788, -2.765, 10.069], [-3.199, 1.835, 10.706], [-1.598, 4.6, 10.71], [-6.387, -3.698, 10.713], [-4.787, 4.586, 10.731], [-1.59, -0.931, 10.768], [-6.392, 1.833, 10.762], [-4.79, -0.916, 10.774], [-1.817, 6.874, 13.055], [-5.493, 0.453, 13.066], [-6.085, 3.194, 13.064], [-0.716, 1.402, 13.149], [-2.814, -0.522, 13.146], [-4.988, -2.278, 13.158], [-3.97, 4.974, 13.163], [-1.284, 4.159, 13.198], [-3.373, 2.239, 13.203], [-6.584, 1.686, 15.691], [-5.502, -3.832, 15.756], [-1.256, -0.14, 15.757], [-3.923, 0.77, 15.753], [-2.338, 5.38, 15.742], [-6.043, -1.065, 15.763], [-4.442, 3.516, 15.765], [-1.784, 2.615, 15.786], [-3.386, -1.988, 15.786], [-2.846, 3.798, 18.314], [-4.976, 1.961, 18.279], [-2.315, 1.039, 18.32], [-7.106, 0.118, 18.262], [-4.44, -0.801, 18.288], [-3.376, 6.568, 18.307], [-6.564, -2.646, 18.323], [-5.507, 4.715, 18.305], [-7.625, 2.88, 18.295], [-3.376, 2.28, 20.867], [-5.492, 0.439, 20.762], [-2.836, -0.48, 20.881], [-1.24, 4.113, 20.861], [-4.972, -2.322, 20.852], [-3.9, 5.04, 20.81], [-0.704, 1.361, 20.883], [-6.03, 3.191, 20.911], [-1.788, 6.895, 20.831]]}}, {"contact_face": "(100)", "contact_strains_percent": [-4.3, -5.3], "area_angstrom2": 61.6, "formula": "Au45Ga70N63", "electron_barrier_eV": 1.08, "hole_barrier_eV": 2.07, "interface_energy_J_per_m2": 0.88, "rough_electron_barrier_at_the_opposite_face_eV": 0.7, "k_mesh": [6, 2, 1], "largest_force_eV_per_angstrom": 0.118, "relaxation_settled": true, "thickest_mixed_layer_angstrom": 0.0, "contact_atoms": 45, "contact_atoms_over_3.6_angstrom_from_the_semiconductors": 32, "structure_from_the_learned_potential": {"lattice_angstrom": [[0.0, 5.523, 0.0], [-11.159, -2.761, 0.0], [-2.554, -0.562, 38.644]], "species": ["Au", "Au", "Au", "Au", "Au", "Au", "Au", "Au", "Au", "Au", "Au", "Au", "Au", "Ga", "Ga", "Ga", "Ga", "Ga", "Ga", "Ga", "N", "N", "N", "N", "N", "N", "N", "Ga", "Ga", "Ga", "Ga", "Ga", "Ga", "Ga", "N", "N", "N", "N", "N", "N", "N", "Ga", "Ga", "Ga", "Ga", "Ga", "Ga", "Ga", "N", "N", "N", "N", "N", "N", "N", "Ga", "Ga", "Ga", "Ga", "Ga", "Ga", "Ga", "N", "N", "N", "N", "N", "N", "N", "Ga", "Ga", "Ga", "Ga", "Ga", "Ga", "Ga", "N", "N", "N", "N", "N", "N", "N", "Ga", "Ga", "Ga", "Ga", "Ga", "Ga", "Ga", "N", "N", "N", "N", "N", "N", "N", "Ga", "Ga", "Ga", "Ga", "Ga", "Ga", "Ga", "N", "N", "N", "N", "N", "N", "N", "Ga", "Ga", "Ga", "Ga", "Ga", "Ga", "Ga", "N", "N", "N", "N", "N", "N", "N", "Ga", "Ga", "Ga", "Ga", "Ga", "Ga", "Ga", "N", "N", "N", "N", "N", "N", "N", "Ga", "Ga", "Ga", "Ga", "Ga", "Ga", "Ga", "Au", "Au", "Au", "Au", "Au", "Au", "Au", "Au", "Au", "Au", "Au", "Au", "Au", "Au", "Au", "Au", "Au", "Au", "Au", "Au", "Au", "Au", "Au", "Au", "Au", "Au", "Au", "Au", "Au", "Au", "Au", "Au"], "cartesian_positions_angstrom": [[-7.375, -0.485, -16.543], [-10.174, 2.277, -16.545], [-10.196, -0.468, -16.44], [-7.354, 2.294, -16.437], [-4.582, 2.366, -16.322], [-1.809, 2.366, -16.321], [-1.798, -0.364, -16.297], [-4.589, -0.364, -16.296], [-0.221, 3.818, -14.248], [-6.154, 3.82, -14.246], [-3.187, 3.81, -14.196], [-9.49, -1.998, -14.192], [-8.04, 0.76, -14.184], [-0.308, 0.22, -12.651], [-6.052, 0.222, -12.65], [-3.177, 0.22, -12.62], [-4.695, 2.478, -12.622], [-1.676, 2.478, -12.621], [-7.743, 2.698, -12.627], [-9.792, -0.062, -12.627], [-9.587, -0.002, -10.717], [-7.941, 2.759, -10.717], [-0.013, 0.005, -10.711], [-6.353, 0.005, -10.711], [-1.606, 2.76, -10.676], [-4.763, 2.76, -10.677], [-3.183, 0.004, -10.658], [-7.955, -0.906, -10.094], [-9.571, 1.855, -10.093], [-1.598, 4.593, -10.042], [-4.769, -0.93, -10.043], [-6.349, 1.838, -10.023], [-0.019, 1.838, -10.023], [-3.184, 1.841, -9.996], [-7.97, -0.916, -8.143], [-9.561, 1.845, -8.142], [-1.588, 4.599, -8.098], [-4.782, -0.923, -8.098], [-6.375, 1.842, -8.094], [-11.156, -0.919, -8.094], [-3.186, 1.842, -8.068], [-9.556, 0.007, -7.469], [-7.974, 2.769, -7.469], [-11.153, 2.758, -7.457], [-6.377, -0.003, -7.458], [-3.185, -0.006, -7.445], [-4.783, 2.765, -7.438], [-1.589, 2.765, -7.438], [-9.561, 0.003, -5.524], [-6.379, -0.001, -5.515], [-7.973, 2.764, -5.524], [-3.187, -0.002, -5.504], [-4.784, 2.762, -5.501], [0.005, -0.001, -5.515], [-1.59, 2.762, -5.501], [0.006, 1.841, -4.865], [-7.971, -0.92, -4.865], [-9.562, 1.842, -4.865], [-4.783, -0.919, -4.86], [-6.38, 1.841, -4.865], [-1.59, 4.604, -4.86], [-3.187, 1.84, -4.86], [0.0, 1.841, -2.917], [-7.971, -0.92, -2.917], [-9.565, 1.841, -2.917], [-4.783, -0.92, -2.917], [-6.377, 1.841, -2.917], [-1.594, 4.602, -2.917], [-3.188, 1.841, -2.917], [-9.565, 0.0, -2.277], [-6.377, 0.0, -2.277], [-7.971, 2.761, -2.277], [-3.188, 0.0, -2.277], [-4.783, 2.761, -2.277], [0.0, 0.0, -2.277], [-1.594, 2.761, -2.277], [-9.565, 0.0, -0.32], [-6.377, 0.0, -0.32], [-7.971, 2.761, -0.32], [-3.188, 0.0, -0.32], [-4.783, 2.761, -0.32], [0.0, 0.0, -0.32], [-1.594, 2.761, -0.32], [0.0, 1.841, 0.32], [-7.971, -0.92, 0.32], [-9.565, 1.841, 0.32], [-4.783, -0.92, 0.32], [-6.377, 1.841, 0.32], [-1.594, 4.602, 0.32], [-3.188, 1.841, 0.32], [0.0, 1.841, 2.277], [-7.971, -0.92, 2.277], [-9.565, 1.841, 2.277], [-4.783, -0.92, 2.277], [-6.377, 1.841, 2.277], [-1.594, 4.602, 2.277], [-3.188, 1.841, 2.277], [-9.565, 0.0, 2.917], [-6.377, 0.0, 2.917], [-7.971, 2.761, 2.917], [-3.188, 0.0, 2.917], [-4.783, 2.761, 2.917], [0.0, 0.0, 2.917], [-1.594, 2.761, 2.917], [-9.566, -0.001, 4.875], [-6.378, -0.001, 4.876], [-7.972, 2.76, 4.876], [-3.19, -0.001, 4.876], [-4.784, 2.76, 4.875], [-0.001, -0.001, 4.875], [-1.596, 2.76, 4.875], [-0.001, 1.841, 5.503], [-7.972, -0.921, 5.504], [-9.566, 1.84, 5.504], [-4.783, -0.921, 5.505], [-6.378, 1.84, 5.505], [-1.595, 4.601, 5.504], [-3.19, 1.841, 5.504], [-3.192, 1.841, 7.466], [-0.003, 1.841, 7.465], [-7.973, -0.921, 7.467], [-9.569, 1.838, 7.467], [-6.38, 1.84, 7.468], [-4.784, -0.923, 7.468], [-1.597, 4.6, 7.467], [-7.975, 2.761, 8.088], [-6.378, -0.001, 8.09], [-3.19, 0.002, 8.088], [-0.004, 0.002, 8.086], [-9.568, -0.003, 8.091], [-4.785, 2.758, 8.094], [-1.597, 2.758, 8.092], [-3.19, -0.0, 10.052], [-0.008, 0.0, 10.048], [-7.983, 2.756, 10.055], [-6.375, -0.006, 10.057], [-9.566, -0.01, 10.06], [-4.791, 2.752, 10.065], [-1.599, 2.751, 10.06], [-9.578, 1.836, 10.69], [-1.598, 4.599, 10.686], [-4.779, -0.925, 10.696], [-6.389, 1.831, 10.71], [-7.97, -0.931, 10.713], [-3.191, 1.826, 10.737], [-11.164, -0.935, 10.735], [-1.569, 1.682, 13.094], [-9.955, -1.071, 13.122], [-4.338, 1.698, 13.143], [-7.17, -1.063, 13.171], [-7.12, 1.698, 13.176], [-4.376, -1.059, 13.2], [-9.921, 1.694, 13.193], [-1.571, 4.45, 13.202], [-0.169, 3.09, 15.469], [-2.963, 3.097, 15.488], [-5.749, 3.108, 15.514], [-8.531, 0.338, 15.494], [-8.534, 3.101, 15.497], [-5.746, 0.348, 15.521], [-2.963, 0.338, 15.503], [-0.169, 0.332, 15.482], [-9.924, 1.72, 17.707], [-1.566, 4.483, 17.713], [-4.36, -1.019, 17.759], [-7.138, -1.018, 17.756], [-9.93, -1.037, 17.708], [-1.57, 1.722, 17.701], [-4.36, 1.737, 17.757], [-7.135, 1.737, 17.761], [-0.189, 0.341, 19.914], [-2.995, 0.365, 19.978], [-5.749, 0.392, 20.104], [-8.503, 0.366, 19.979], [-0.148, 3.102, 19.914], [-2.958, 3.12, 19.954], [-5.748, 3.155, 19.987], [-8.538, 3.121, 19.954]]}, "structure_relaxed_in_r2scan": {"lattice_angstrom": [[0.0, 5.523, 0.0], [-11.159, -2.761, 0.0], [-2.565, -0.572, 38.576]], "species": ["Au", "Au", "Au", "Au", "Au", "Au", "Au", "Au", "Au", "Au", "Au", "Au", "Au", "Ga", "Ga", "Ga", "Ga", "Ga", "Ga", "Ga", "N", "N", "N", "N", "N", "N", "N", "Ga", "Ga", "Ga", "Ga", "Ga", "Ga", "Ga", "N", "N", "N", "N", "N", "N", "N", "Ga", "Ga", "Ga", "Ga", "Ga", "Ga", "Ga", "N", "N", "N", "N", "N", "N", "N", "Ga", "Ga", "Ga", "Ga", "Ga", "Ga", "Ga", "N", "N", "N", "N", "N", "N", "N", "Ga", "Ga", "Ga", "Ga", "Ga", "Ga", "Ga", "N", "N", "N", "N", "N", "N", "N", "Ga", "Ga", "Ga", "Ga", "Ga", "Ga", "Ga", "N", "N", "N", "N", "N", "N", "N", "Ga", "Ga", "Ga", "Ga", "Ga", "Ga", "Ga", "N", "N", "N", "N", "N", "N", "N", "Ga", "Ga", "Ga", "Ga", "Ga", "Ga", "Ga", "N", "N", "N", "N", "N", "N", "N", "Ga", "Ga", "Ga", "Ga", "Ga", "Ga", "Ga", "N", "N", "N", "N", "N", "N", "N", "Ga", "Ga", "Ga", "Ga", "Ga", "Ga", "Ga", "Au", "Au", "Au", "Au", "Au", "Au", "Au", "Au", "Au", "Au", "Au", "Au", "Au", "Au", "Au", "Au", "Au", "Au", "Au", "Au", "Au", "Au", "Au", "Au", "Au", "Au", "Au", "Au", "Au", "Au", "Au", "Au"], "cartesian_positions_angstrom": [[-7.371, -0.495, -16.55], [-10.164, 2.271, -16.558], [-10.192, -0.47, -16.436], [-7.352, 2.288, -16.424], [-4.586, 2.38, -16.328], [-1.802, 2.39, -16.328], [-1.789, -0.347, -16.332], [-4.58, -0.359, -16.325], [-0.254, 3.856, -14.258], [-6.118, 3.849, -14.242], [-3.18, 3.819, -14.186], [-9.473, -2.005, -14.199], [-8.056, 0.736, -14.188], [-0.276, 0.251, -12.645], [-6.096, 0.248, -12.636], [-3.186, 0.255, -12.628], [-4.702, 2.448, -12.632], [-1.661, 2.445, -12.633], [-7.73, 2.688, -12.637], [-9.823, -0.064, -12.635], [-9.595, -0.006, -10.715], [-7.941, 2.755, -10.716], [-0.015, 0.003, -10.702], [-6.361, 0.003, -10.696], [-1.611, 2.756, -10.672], [-4.764, 2.756, -10.672], [-3.189, 0.005, -10.655], [-7.964, -0.91, -10.101], [-9.572, 1.851, -10.101], [-1.604, 4.59, -10.055], [-4.772, -0.933, -10.053], [-6.352, 1.838, -10.02], [-0.024, 1.837, -10.021], [-3.188, 1.839, -9.994], [-7.973, -0.918, -8.138], [-9.563, 1.843, -8.138], [-1.592, 4.598, -8.097], [-4.783, -0.925, -8.096], [-6.376, 1.841, -8.086], [-11.159, -0.921, -8.087], [-3.188, 1.839, -8.06], [-9.558, 0.006, -7.473], [-7.977, 2.767, -7.473], [-11.156, 2.754, -7.463], [-6.38, -0.007, -7.463], [-3.187, -0.009, -7.449], [-4.784, 2.764, -7.44], [-1.591, 2.764, -7.441], [-9.562, 0.003, -5.521], [-6.379, -0.002, -5.513], [-7.974, 2.764, -5.52], [-3.188, -0.004, -5.502], [-4.784, 2.761, -5.498], [0.003, -0.002, -5.513], [-1.591, 2.761, -5.498], [0.005, 1.84, -4.869], [-7.972, -0.921, -4.868], [-9.564, 1.841, -4.868], [-4.784, -0.92, -4.864], [-6.381, 1.84, -4.869], [-1.592, 4.602, -4.864], [-3.188, 1.839, -4.864], [0.0, 1.841, -2.917], [-7.971, -0.92, -2.917], [-9.565, 1.841, -2.917], [-4.783, -0.92, -2.917], [-6.377, 1.841, -2.917], [-1.594, 4.602, -2.917], [-3.188, 1.841, -2.917], [-9.565, 0.0, -2.277], [-6.377, 0.0, -2.277], [-7.971, 2.761, -2.277], [-3.188, 0.0, -2.277], [-4.783, 2.761, -2.277], [0.0, 0.0, -2.277], [-1.594, 2.761, -2.277], [-9.565, 0.0, -0.32], [-6.377, 0.0, -0.32], [-7.971, 2.761, -0.32], [-3.188, 0.0, -0.32], [-4.783, 2.761, -0.32], [0.0, 0.0, -0.32], [-1.594, 2.761, -0.32], [0.0, 1.841, 0.32], [-7.971, -0.92, 0.32], [-9.565, 1.841, 0.32], [-4.783, -0.92, 0.32], [-6.377, 1.841, 0.32], [-1.594, 4.602, 0.32], [-3.188, 1.841, 0.32], [0.0, 1.841, 2.277], [-7.971, -0.92, 2.277], [-9.565, 1.841, 2.277], [-4.783, -0.92, 2.277], [-6.377, 1.841, 2.277], [-1.594, 4.602, 2.277], [-3.188, 1.841, 2.277], [-9.565, 0.0, 2.917], [-6.377, 0.0, 2.917], [-7.971, 2.761, 2.917], [-3.188, 0.0, 2.917], [-4.783, 2.761, 2.917], [0.0, 0.0, 2.917], [-1.594, 2.761, 2.917], [-9.566, 0.003, 4.871], [-6.378, 0.003, 4.872], [-7.972, 2.764, 4.872], [-3.19, 0.003, 4.872], [-4.784, 2.764, 4.871], [-0.001, 0.003, 4.872], [-1.596, 2.764, 4.871], [-0.001, 1.845, 5.506], [-7.972, -0.917, 5.507], [-9.567, 1.844, 5.507], [-4.784, -0.918, 5.508], [-6.378, 1.844, 5.508], [-1.596, 4.605, 5.507], [-3.19, 1.845, 5.506], [-3.192, 1.849, 7.462], [-0.002, 1.849, 7.461], [-7.973, -0.913, 7.463], [-9.568, 1.847, 7.464], [-6.38, 1.848, 7.464], [-4.785, -0.915, 7.464], [-1.597, 4.608, 7.463], [-7.974, 2.769, 8.099], [-6.379, 0.007, 8.1], [-3.191, 0.01, 8.096], [-0.003, 0.01, 8.095], [-9.568, 0.004, 8.101], [-4.785, 2.766, 8.102], [-1.597, 2.765, 8.1], [-3.19, 0.016, 10.052], [-0.006, 0.016, 10.052], [-7.98, 2.775, 10.058], [-6.376, 0.013, 10.059], [-9.567, 0.009, 10.063], [-4.79, 2.771, 10.065], [-1.599, 2.77, 10.062], [-9.572, 1.855, 10.704], [-1.599, 4.618, 10.697], [-4.783, -0.906, 10.711], [-6.383, 1.85, 10.732], [-7.975, -0.911, 10.738], [-3.191, 1.844, 10.76], [-11.166, -0.918, 10.758], [-1.566, 1.663, 13.052], [-9.964, -1.098, 13.092], [-4.323, 1.684, 13.114], [-7.197, -1.08, 13.16], [-7.093, 1.679, 13.166], [-4.402, -1.069, 13.195], [-9.896, 1.669, 13.191], [-1.575, 4.43, 13.196], [-0.168, 3.07, 15.429], [-2.968, 3.08, 15.45], [-5.756, 3.108, 15.473], [-8.527, 0.335, 15.47], [-8.54, 3.099, 15.476], [-5.746, 0.348, 15.503], [-2.968, 0.323, 15.472], [-0.177, 0.316, 15.445], [-9.929, 1.715, 17.664], [-1.566, 4.465, 17.667], [-4.36, -1.02, 17.72], [-7.138, -1.011, 17.723], [-9.936, -1.046, 17.669], [-1.575, 1.708, 17.656], [-4.367, 1.738, 17.72], [-7.139, 1.743, 17.727], [-0.192, 0.328, 19.859], [-2.992, 0.358, 19.916], [-5.752, 0.41, 20.058], [-8.512, 0.365, 19.928], [-0.152, 3.088, 19.862], [-2.965, 3.108, 19.897], [-5.752, 3.172, 19.939], [-8.54, 3.117, 19.902]]}}, {"contact_face": "(311)", "contact_strains_percent": [-1.1, -5.3], "area_angstrom2": 52.8, "formula": "Au37Ga52N48", "electron_barrier_eV": 0.98, "hole_barrier_eV": 2.18, "interface_energy_J_per_m2": 1.21, "rough_electron_barrier_at_the_opposite_face_eV": 1.25, "k_mesh": [4, 4, 1], "largest_force_eV_per_angstrom": 0.077, "relaxation_settled": true, "thickest_mixed_layer_angstrom": 0.0, "contact_atoms": 37, "contact_atoms_over_3.6_angstrom_from_the_semiconductors": 22, "structure_from_the_learned_potential": {"lattice_angstrom": [[-6.377, 0.0, 0.0], [1.594, -8.284, 0.0], [0.965, 1.201, 35.214]], "species": ["Au", "Au", "Au", "Au", "Au", "Au", "Au", "Au", "Au", "Au", "Ga", "Ga", "Ga", "Ga", "N", "N", "N", "N", "N", "N", "Ga", "Ga", "Ga", "Ga", "Ga", "Ga", "N", "N", "N", "N", "N", "N", "Ga", "Ga", "Ga", "Ga", "Ga", "Ga", "N", "N", "N", "N", "N", "N", "Ga", "Ga", "Ga", "Ga", "Ga", "Ga", "N", "N", "N", "N", "N", "N", "Ga", "Ga", "Ga", "Ga", "Ga", "Ga", "N", "N", "N", "N", "N", "N", "Ga", "Ga", "Ga", "Ga", "Ga", "Ga", "N", "N", "N", "N", "N", "N", "Ga", "Ga", "Ga", "Ga", "Ga", "Ga", "N", "N", "N", "N", "N", "N", "Ga", "Ga", "Ga", "Ga", "Ga", "Ga", "N", "N", "N", "N", "N", "N", "Ga", "Ga", "Ga", "Ga", "Ga", "Ga", "Au", "Au", "Au", "Au", "Au", "Au", "Au", "Au", "Au", "Au", "Au", "Au", "Au", "Au", "Au", "Au", "Au", "Au", "Au", "Au", "Au", "Au", "Au", "Au", "Au", "Au", "Au"], "cartesian_positions_angstrom": [[-2.278, -3.269, -13.254], [-0.264, -5.321, -13.165], [-4.683, -7.432, -13.1], [-4.255, -1.211, -13.108], [-2.846, -5.74, -11.888], [-0.367, -1.699, -11.832], [-0.811, -7.823, -11.84], [-4.774, -3.726, -11.749], [1.236, -6.373, -10.331], [-4.439, -1.042, -10.3], [-2.919, -3.724, -10.031], [-0.24, -3.726, -10.018], [-1.883, -1.138, -9.954], [-1.358, -6.238, -9.949], [-1.606, -0.935, -8.075], [-3.181, -3.702, -8.095], [-4.76, -0.922, -8.101], [0.005, -3.661, -8.079], [-4.806, -6.438, -8.107], [-1.585, -6.432, -8.061], [-4.765, -8.28, -7.531], [-4.771, -2.748, -7.485], [-3.219, -5.543, -7.473], [-1.608, -8.281, -7.445], [0.028, -5.51, -7.422], [-1.593, -2.774, -7.408], [-3.192, -5.526, -5.517], [-4.778, -2.763, -5.519], [0.001, -5.517, -5.488], [-1.595, -2.762, -5.484], [-3.185, 0.007, -5.502], [0.002, -0.004, -5.543], [-4.78, -6.455, -4.87], [0.01, -3.676, -4.857], [-1.598, -6.438, -4.863], [-3.195, -3.687, -4.863], [-4.785, -0.92, -4.875], [-1.586, -0.909, -4.868], [-4.783, -6.443, -2.917], [0.0, -3.682, -2.917], [-1.594, -6.443, -2.917], [-3.188, -3.682, -2.917], [-4.783, -0.92, -2.917], [-1.594, -0.92, -2.917], [-3.188, -5.522, -2.277], [-4.783, -2.761, -2.277], [0.0, -5.522, -2.277], [-1.594, -2.761, -2.277], [-3.188, 0.0, -2.277], [0.0, 0.0, -2.277], [-3.188, -5.522, -0.32], [-4.783, -2.761, -0.32], [0.0, -5.522, -0.32], [-1.594, -2.761, -0.32], [-3.188, 0.0, -0.32], [0.0, 0.0, -0.32], [-4.783, -6.443, 0.32], [0.0, -3.682, 0.32], [-1.594, -6.443, 0.32], [-3.188, -3.682, 0.32], [-4.783, -0.92, 0.32], [-1.594, -0.92, 0.32], [-4.783, -6.443, 2.277], [0.0, -3.682, 2.277], [-1.594, -6.443, 2.277], [-3.188, -3.682, 2.277], [-4.783, -0.92, 2.277], [-1.594, -0.92, 2.277], [-3.188, -5.522, 2.917], [-4.783, -2.761, 2.917], [0.0, -5.522, 2.917], [-1.594, -2.761, 2.917], [-3.188, 0.0, 2.917], [0.0, 0.0, 2.917], [-3.19, -5.522, 4.876], [-4.783, -2.762, 4.876], [-0.001, -5.524, 4.877], [-1.595, -2.762, 4.878], [-3.19, -0.001, 4.878], [-0.001, -0.002, 4.876], [-4.782, -6.444, 5.503], [0.001, -3.681, 5.503], [-1.596, -6.443, 5.503], [-3.19, -3.682, 5.504], [-4.784, -0.922, 5.505], [-1.595, -0.92, 5.504], [-4.783, -6.446, 7.466], [0.002, -3.682, 7.466], [-1.598, -6.443, 7.467], [-1.595, -0.919, 7.468], [-3.194, -3.683, 7.47], [-4.786, -0.923, 7.471], [-1.596, -2.763, 8.079], [-1.598, -8.284, 8.085], [-0.0, -5.524, 8.081], [-3.192, -5.523, 8.09], [-4.783, -8.283, 8.092], [-4.783, -2.76, 8.098], [-1.592, -2.766, 10.036], [0.002, -5.523, 10.039], [-3.194, -0.001, 10.051], [1.594, -8.28, 10.066], [-3.194, -5.524, 10.063], [-4.781, -2.756, 10.078], [-1.599, -0.925, 10.685], [-0.006, -3.688, 10.691], [-1.585, -6.435, 10.704], [-4.781, -0.91, 10.722], [-3.171, -3.677, 10.721], [-4.792, -6.44, 10.709], [-2.228, -4.896, 13.017], [-0.848, -7.29, 13.052], [-1.078, -1.399, 13.124], [-3.576, -2.534, 13.103], [0.277, -3.797, 13.197], [-4.93, -0.215, 13.233], [-4.721, -6.163, 13.235], [-3.972, -4.244, 15.321], [-5.878, -2.061, 15.412], [-1.991, -6.318, 15.43], [-1.521, -0.013, 15.52], [-2.082, -2.56, 16.608], [-0.101, -4.601, 16.587], [-4.049, -0.459, 16.742], [-4.462, -6.643, 16.717], [-2.569, -4.984, 18.014], [-0.584, -7.032, 18.076], [-4.57, -2.944, 17.987], [-0.189, -0.85, 18.049], [-3.078, -7.449, 19.431], [-2.698, -1.253, 19.37], [-5.064, -5.388, 19.377], [-0.684, -3.337, 19.324], [-5.172, -1.675, 20.704], [-3.185, -3.748, 20.698], [0.795, -7.87, 20.718], [-1.186, -5.794, 20.736]]}, "structure_relaxed_in_r2scan": {"lattice_angstrom": [[-6.377, 0.0, 0.0], [1.594, -8.284, 0.0], [0.974, 1.197, 35.137]], "species": ["Au", "Au", "Au", "Au", "Au", "Au", "Au", "Au", "Au", "Au", "Ga", "Ga", "Ga", "Ga", "N", "N", "N", "N", "N", "N", "Ga", "Ga", "Ga", "Ga", "Ga", "Ga", "N", "N", "N", "N", "N", "N", "Ga", "Ga", "Ga", "Ga", "Ga", "Ga", "N", "N", "N", "N", "N", "N", "Ga", "Ga", "Ga", "Ga", "Ga", "Ga", "N", "N", "N", "N", "N", "N", "Ga", "Ga", "Ga", "Ga", "Ga", "Ga", "N", "N", "N", "N", "N", "N", "Ga", "Ga", "Ga", "Ga", "Ga", "Ga", "N", "N", "N", "N", "N", "N", "Ga", "Ga", "Ga", "Ga", "Ga", "Ga", "N", "N", "N", "N", "N", "N", "Ga", "Ga", "Ga", "Ga", "Ga", "Ga", "N", "N", "N", "N", "N", "N", "Ga", "Ga", "Ga", "Ga", "Ga", "Ga", "Au", "Au", "Au", "Au", "Au", "Au", "Au", "Au", "Au", "Au", "Au", "Au", "Au", "Au", "Au", "Au", "Au", "Au", "Au", "Au", "Au", "Au", "Au", "Au", "Au", "Au", "Au"], "cartesian_positions_angstrom": [[-2.349, -3.273, -13.33], [-0.289, -5.296, -13.185], [-4.704, -7.456, -13.053], [-4.285, -1.221, -13.11], [-2.827, -5.728, -11.907], [-0.417, -1.78, -11.858], [-0.818, -7.808, -11.818], [-4.765, -3.737, -11.703], [1.269, -6.356, -10.321], [-4.468, -1.042, -10.305], [-2.895, -3.747, -10.035], [-0.235, -3.715, -10.006], [-1.882, -1.136, -9.961], [-1.325, -6.181, -9.95], [-1.61, -0.939, -8.082], [-3.178, -3.7, -8.091], [-4.761, -0.92, -8.113], [0.005, -3.662, -8.063], [-4.803, -6.44, -8.099], [-1.583, -6.434, -8.07], [-4.764, -8.28, -7.539], [-4.768, -2.744, -7.492], [-3.218, -5.544, -7.475], [-1.612, -8.28, -7.455], [0.03, -5.514, -7.42], [-1.593, -2.776, -7.404], [-3.191, -5.524, -5.514], [-4.776, -2.758, -5.519], [0.001, -5.516, -5.484], [-1.596, -2.76, -5.479], [-3.186, 0.007, -5.505], [0.001, -0.004, -5.542], [-4.78, -6.455, -4.874], [0.011, -3.674, -4.863], [-1.598, -6.438, -4.867], [-3.196, -3.685, -4.867], [-4.786, -0.918, -4.879], [-1.588, -0.908, -4.872], [-4.783, -6.443, -2.917], [0.0, -3.682, -2.917], [-1.594, -6.443, -2.917], [-3.188, -3.682, -2.917], [-4.783, -0.92, -2.917], [-1.594, -0.92, -2.917], [-3.188, -5.522, -2.277], [-4.783, -2.761, -2.277], [0.0, -5.522, -2.277], [-1.594, -2.761, -2.277], [-3.188, 0.0, -2.277], [0.0, 0.0, -2.277], [-3.188, -5.522, -0.32], [-4.783, -2.761, -0.32], [0.0, -5.522, -0.32], [-1.594, -2.761, -0.32], [-3.188, 0.0, -0.32], [0.0, 0.0, -0.32], [-4.783, -6.443, 0.32], [0.0, -3.682, 0.32], [-1.594, -6.443, 0.32], [-3.188, -3.682, 0.32], [-4.783, -0.92, 0.32], [-1.594, -0.92, 0.32], [-4.783, -6.443, 2.277], [0.0, -3.682, 2.277], [-1.594, -6.443, 2.277], [-3.188, -3.682, 2.277], [-4.783, -0.92, 2.277], [-1.594, -0.92, 2.277], [-3.188, -5.522, 2.917], [-4.783, -2.761, 2.917], [0.0, -5.522, 2.917], [-1.594, -2.761, 2.917], [-3.188, 0.0, 2.917], [0.0, 0.0, 2.917], [-3.189, -5.523, 4.873], [-4.782, -2.762, 4.873], [-0.0, -5.524, 4.874], [-1.594, -2.762, 4.875], [-3.189, -0.002, 4.875], [0.0, -0.002, 4.873], [-4.783, -6.446, 5.506], [0.002, -3.682, 5.507], [-1.595, -6.444, 5.506], [-3.19, -3.683, 5.507], [-4.783, -0.922, 5.509], [-1.594, -0.92, 5.509], [-4.783, -6.453, 7.464], [0.004, -3.686, 7.465], [-1.597, -6.448, 7.463], [-1.594, -0.923, 7.469], [-3.191, -3.687, 7.465], [-4.784, -0.927, 7.468], [-1.595, -2.768, 8.093], [-1.598, -8.287, 8.101], [-0.0, -5.53, 8.092], [-3.191, -5.529, 8.098], [-4.78, -8.291, 8.108], [-4.78, -2.765, 8.109], [-1.594, -2.77, 10.046], [-0.001, -5.528, 10.046], [-3.197, -0.005, 10.062], [1.596, -8.292, 10.078], [-3.202, -5.536, 10.058], [-4.781, -2.765, 10.079], [-1.606, -0.927, 10.708], [-0.008, -3.692, 10.704], [-1.595, -6.432, 10.738], [-4.776, -0.928, 10.757], [-3.172, -3.693, 10.751], [-4.797, -6.451, 10.724], [-2.204, -4.896, 12.994], [-0.81, -7.278, 13.042], [-1.05, -1.384, 13.132], [-3.55, -2.536, 13.076], [0.304, -3.79, 13.196], [-4.894, -0.219, 13.243], [-4.688, -6.163, 13.235], [-3.956, -4.235, 15.301], [-5.85, -2.033, 15.41], [-2.022, -6.346, 15.406], [-1.517, -0.004, 15.525], [-2.072, -2.558, 16.543], [-0.117, -4.609, 16.457], [-4.033, -0.457, 16.742], [-4.476, -6.629, 16.692], [-2.564, -4.985, 17.952], [-0.591, -7.009, 18.046], [-4.576, -2.967, 17.911], [-0.198, -0.837, 18.014], [-3.093, -7.434, 19.379], [-2.722, -1.256, 19.308], [-5.094, -5.39, 19.329], [-0.704, -3.351, 19.237], [-5.212, -1.672, 20.607], [-3.242, -3.766, 20.59], [0.774, -7.855, 20.643], [-1.226, -5.794, 20.694]]}}, {"contact_face": "(110)", "contact_strains_percent": [-3.4, -5.3], "area_angstrom2": 44.0, "formula": "Au34Ga46N40", "electron_barrier_eV": 0.87, "hole_barrier_eV": 2.28, "interface_energy_J_per_m2": 1.16, "rough_electron_barrier_at_the_opposite_face_eV": 0.6, "k_mesh": [6, 4, 1], "largest_force_eV_per_angstrom": 0.103, "relaxation_settled": true, "thickest_mixed_layer_angstrom": 0.4, "contact_atoms": 34, "contact_atoms_over_3.6_angstrom_from_the_semiconductors": 22, "structure_from_the_learned_potential": {"lattice_angstrom": [[0.0, 5.523, 0.0], [-7.971, -2.761, 0.0], [3.583, -1.053, 37.65]], "species": ["Au", "Au", "Au", "Au", "Au", "Au", "Au", "Au", "Au", "Au", "Au", "Au", "Au", "Ga", "Ga", "Ga", "Ga", "Ga", "N", "N", "N", "N", "N", "Ga", "Ga", "Ga", "Ga", "Ga", "N", "N", "N", "N", "N", "Ga", "Ga", "Ga", "Ga", "Ga", "N", "N", "N", "N", "N", "Ga", "Ga", "Ga", "Ga", "Ga", "N", "N", "N", "N", "N", "Ga", "Ga", "Ga", "Ga", "Ga", "N", "N", "N", "N", "N", "Ga", "Ga", "Ga", "Ga", "Ga", "N", "N", "N", "N", "N", "Ga", "Ga", "Ga", "Ga", "Ga", "N", "N", "N", "N", "N", "Ga", "Ga", "Ga", "Ga", "Ga", "N", "N", "N", "N", "N", "Ga", "Ga", "Ga", "Ga", "Ga", "Au", "Au", "Au", "Au", "Au", "Ga", "Au", "Au", "Au", "Au", "Au", "Au", "Au", "Au", "Au", "Au", "Au", "Au", "Au", "Au", "Au", "Au"], "cartesian_positions_angstrom": [[-6.752, 1.439, -15.719], [-2.801, 1.439, -15.72], [-6.728, -1.341, -15.665], [-2.823, 4.182, -15.666], [-0.918, 2.718, -14.034], [-4.776, 2.736, -13.986], [-0.66, -0.043, -14.025], [-3.445, 0.145, -13.348], [-6.111, 0.152, -13.344], [-6.24, -2.048, -11.68], [-3.327, 3.478, -11.673], [-1.516, 1.206, -11.634], [-0.078, 3.96, -11.632], [-7.727, -0.778, -10.055], [-1.834, 4.749, -10.055], [-4.783, -0.69, -10.021], [-6.119, 1.594, -10.016], [-3.44, 1.595, -10.01], [-7.949, -0.908, -8.136], [-1.61, 4.614, -8.136], [-6.366, 1.837, -8.087], [-3.193, 1.837, -8.084], [-4.78, -0.932, -8.068], [-1.594, 2.761, -7.497], [-7.965, 2.761, -7.498], [-4.78, 2.765, -7.433], [-6.366, -0.0, -7.415], [-3.194, -0.001, -7.415], [-6.379, -0.001, -5.491], [-3.184, -0.002, -5.491], [-4.781, 2.761, -5.498], [-0.001, 0.003, -5.544], [-1.59, 2.765, -5.544], [-0.007, 1.838, -4.864], [-4.781, -0.921, -4.849], [-6.381, 1.847, -4.86], [-1.584, 4.6, -4.864], [-3.181, 1.847, -4.86], [0.0, 1.841, -2.917], [-4.783, -0.92, -2.917], [-6.377, 1.841, -2.917], [-1.594, 4.602, -2.917], [-3.188, 1.841, -2.917], [-6.377, 0.0, -2.277], [-3.188, 0.0, -2.277], [-4.783, 2.761, -2.277], [0.0, 0.0, -2.277], [-1.594, 2.761, -2.277], [-6.377, 0.0, -0.32], [-3.188, 0.0, -0.32], [-4.783, 2.761, -0.32], [0.0, 0.0, -0.32], [-1.594, 2.761, -0.32], [0.0, 1.841, 0.32], [-4.783, -0.92, 0.32], [-6.377, 1.841, 0.32], [-1.594, 4.602, 0.32], [-3.188, 1.841, 0.32], [0.0, 1.841, 2.277], [-4.783, -0.92, 2.277], [-6.377, 1.841, 2.277], [-1.594, 4.602, 2.277], [-3.188, 1.841, 2.277], [-6.377, 0.0, 2.917], [-3.188, 0.0, 2.917], [-4.783, 2.761, 2.917], [0.0, 0.0, 2.917], [-1.594, 2.761, 2.917], [-6.377, -0.002, 4.876], [-3.19, -0.002, 4.875], [-4.782, 2.761, 4.877], [-0.002, -0.002, 4.876], [-1.597, 2.761, 4.877], [-0.002, 1.841, 5.499], [-4.781, -0.92, 5.504], [-6.377, 1.841, 5.499], [-1.597, 4.602, 5.504], [-3.189, 1.837, 5.504], [-6.377, 1.84, 7.463], [-0.005, 1.841, 7.464], [-3.191, 1.83, 7.47], [-4.783, -0.919, 7.472], [-1.599, 4.604, 7.472], [-6.383, -0.0, 8.078], [-7.97, 2.761, 8.078], [-4.78, 2.761, 8.082], [-1.602, 2.761, 8.082], [-3.191, -0.005, 8.11], [-4.775, 2.761, 10.039], [-1.611, 2.761, 10.04], [-7.96, 2.762, 10.049], [-6.397, 0.0, 10.05], [-3.193, -0.025, 10.097], [-6.36, 1.843, 10.677], [-0.026, 1.843, 10.676], [-1.572, 4.59, 10.709], [-4.812, -0.933, 10.708], [-3.193, 1.833, 10.733], [-0.697, 4.526, 13.132], [-5.662, -0.994, 13.136], [-3.179, 1.79, 13.228], [-0.452, 1.764, 13.188], [-5.908, 1.766, 13.187], [-3.179, -1.007, 13.491], [-7.167, -2.374, 15.437], [-7.167, 0.388, 15.436], [-3.177, 0.389, 15.697], [-3.179, 3.14, 15.719], [-1.108, 1.762, 17.136], [-5.254, 1.762, 17.133], [-1.104, 4.525, 17.152], [-5.256, -0.997, 17.147], [-3.187, 3.142, 18.735], [-7.162, -2.379, 18.797], [-3.187, 0.382, 18.731], [-7.162, 0.382, 18.797], [-5.15, -1.002, 20.383], [-1.205, 1.767, 20.356], [-5.175, 1.76, 20.381], [-1.202, 4.523, 20.374]]}, "structure_relaxed_in_r2scan": {"lattice_angstrom": [[0.0, 5.523, 0.0], [-7.971, -2.761, 0.0], [3.529, -1.06, 37.53]], "species": ["Au", "Au", "Au", "Au", "Au", "Au", "Au", "Au", "Au", "Au", "Au", "Au", "Au", "Ga", "Ga", "Ga", "Ga", "Ga", "N", "N", "N", "N", "N", "Ga", "Ga", "Ga", "Ga", "Ga", "N", "N", "N", "N", "N", "Ga", "Ga", "Ga", "Ga", "Ga", "N", "N", "N", "N", "N", "Ga", "Ga", "Ga", "Ga", "Ga", "N", "N", "N", "N", "N", "Ga", "Ga", "Ga", "Ga", "Ga", "N", "N", "N", "N", "N", "Ga", "Ga", "Ga", "Ga", "Ga", "N", "N", "N", "N", "N", "Ga", "Ga", "Ga", "Ga", "Ga", "N", "N", "N", "N", "N", "Ga", "Ga", "Ga", "Ga", "Ga", "N", "N", "N", "N", "N", "Ga", "Ga", "Ga", "Ga", "Ga", "Au", "Au", "Au", "Au", "Au", "Ga", "Au", "Au", "Au", "Au", "Au", "Au", "Au", "Au", "Au", "Au", "Au", "Au", "Au", "Au", "Au", "Au"], "cartesian_positions_angstrom": [[-6.698, 1.456, -15.7], [-2.776, 1.444, -15.722], [-6.682, -1.319, -15.649], [-2.783, 4.194, -15.673], [-0.886, 2.699, -14.073], [-4.746, 2.736, -13.987], [-0.629, -0.049, -14.033], [-3.413, 0.123, -13.362], [-6.09, 0.163, -13.322], [-6.272, -2.068, -11.694], [-3.384, 3.481, -11.658], [-1.526, 1.232, -11.655], [-0.104, 3.964, -11.661], [-7.73, -0.755, -10.062], [-1.869, 4.766, -10.072], [-4.824, -0.678, -10.022], [-6.133, 1.571, -10.028], [-3.451, 1.584, -10.024], [-7.959, -0.909, -8.132], [-1.623, 4.616, -8.141], [-6.376, 1.828, -8.085], [-3.204, 1.829, -8.083], [-4.793, -0.932, -8.054], [-1.605, 2.76, -7.513], [-7.976, 2.759, -7.512], [-4.791, 2.76, -7.443], [-6.379, -0.004, -7.414], [-3.203, -0.005, -7.418], [-6.383, -0.001, -5.482], [-3.189, -0.001, -5.485], [-4.786, 2.759, -5.495], [-0.006, 0.002, -5.542], [-1.595, 2.764, -5.542], [-0.013, 1.836, -4.872], [-4.786, -0.924, -4.856], [-6.386, 1.847, -4.867], [-1.588, 4.598, -4.872], [-3.185, 1.847, -4.868], [0.0, 1.841, -2.917], [-4.783, -0.92, -2.917], [-6.377, 1.841, -2.917], [-1.594, 4.602, -2.917], [-3.188, 1.841, -2.917], [-6.377, 0.0, -2.277], [-3.188, 0.0, -2.277], [-4.783, 2.761, -2.277], [0.0, 0.0, -2.277], [-1.594, 2.761, -2.277], [-6.377, 0.0, -0.32], [-3.188, 0.0, -0.32], [-4.783, 2.761, -0.32], [0.0, 0.0, -0.32], [-1.594, 2.761, -0.32], [0.0, 1.841, 0.32], [-4.783, -0.92, 0.32], [-6.377, 1.841, 0.32], [-1.594, 4.602, 0.32], [-3.188, 1.841, 0.32], [0.0, 1.841, 2.277], [-4.783, -0.92, 2.277], [-6.377, 1.841, 2.277], [-1.594, 4.602, 2.277], [-3.188, 1.841, 2.277], [-6.377, 0.0, 2.917], [-3.188, 0.0, 2.917], [-4.783, 2.761, 2.917], [0.0, 0.0, 2.917], [-1.594, 2.761, 2.917], [-6.376, -0.001, 4.871], [-3.189, -0.001, 4.87], [-4.782, 2.762, 4.872], [-0.002, -0.001, 4.871], [-1.596, 2.762, 4.872], [-0.001, 1.841, 5.504], [-4.781, -0.919, 5.51], [-6.377, 1.841, 5.504], [-1.596, 4.603, 5.51], [-3.189, 1.837, 5.51], [-6.375, 1.842, 7.459], [-0.003, 1.841, 7.458], [-3.19, 1.832, 7.467], [-4.782, -0.917, 7.468], [-1.596, 4.605, 7.468], [-6.382, 0.001, 8.092], [-7.967, 2.762, 8.093], [-4.78, 2.762, 8.095], [-1.599, 2.761, 8.095], [-3.189, -0.005, 8.122], [-4.774, 2.765, 10.045], [-1.606, 2.763, 10.045], [-7.955, 2.767, 10.054], [-6.396, 0.005, 10.052], [-3.189, -0.018, 10.101], [-6.36, 1.844, 10.71], [-0.02, 1.845, 10.708], [-1.57, 4.593, 10.727], [-4.809, -0.927, 10.727], [-3.192, 1.84, 10.736], [-0.716, 4.514, 13.127], [-5.639, -0.978, 13.133], [-3.18, 1.766, 13.223], [-0.426, 1.756, 13.197], [-5.933, 1.78, 13.192], [-3.176, -1.042, 13.505], [-7.168, -2.374, 15.415], [-7.161, 0.385, 15.415], [-3.163, 0.375, 15.694], [-3.173, 3.127, 15.722], [-1.092, 1.758, 17.119], [-5.268, 1.758, 17.091], [-1.088, 4.518, 17.116], [-5.267, -0.998, 17.105], [-3.196, 3.146, 18.664], [-7.157, -2.38, 18.748], [-3.202, 0.382, 18.656], [-7.159, 0.38, 18.76], [-5.153, -1.0, 20.323], [-1.228, 1.767, 20.274], [-5.168, 1.763, 20.31], [-1.222, 4.526, 20.298]]}}], "notes_on_the_results": {"known_limit": "This design's search didn't favour stoichiometric faces.", "notes": ["the chemical potentials given are in the middle of the range that the two crystals allow; the search could add or remove atoms at those, as if from a reservoir, and the interface energy includes what that gained; had the two crystals been their only source, with pure elements left over, the same cells would give about 1.6 J/m², or less if those elements reacted in turn"]}, "run_times": ["structure search with the learned potential PET-MAD, 6 runs (79 to 183 atoms): 414 to 954 s each on 16 vCPUs (AMD EPYC).", "r²SCAN relaxation in our DFT code, 4 runs (120 to 183 atoms): 173 to 988 s each on 16 vCPUs (AMD EPYC, Intel Xeon).", "r²SCAN single point in our DFT code (183 atoms): 1,544 s on 16 vCPUs (AMD EPYC).", "r²SCAN single point in our DFT code, 3 runs (120 to 178 atoms): 167 to 268 s each on 16 vCPUs (AMD EPYC)."]}